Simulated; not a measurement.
{"what": "The passage of one Y atom through monolayer 1T-PtSe₂ with two Se vacancies, one in each face and as close as they can be.", "series": ["Metals through monolayer 1T-PtSe₂ with two Se vacancies, one in each face and as close as they can be (the metal changes)", "Y through openings in monolayer 1T-PtSe₂ (the opening changes)", "Y through sheets with two chalcogen vacancies, one in each face and as close as they can be (the sheet changes)"], "method": "Plane-wave PAW DFT in our DFT code, with a smooth cutoff about 570 eV, Gaussian smearing of 0.01 eV, a dipole correction and a search for lower electronic states at each minimum and top. Structures, and every value that names no other method, are from r²SCAN+rVV10 on Γ alone, at its own lattice constant. The values of HSE06+rVV10, rev-vdW-DF2, RPBE are single points at those structures, and not their own minima or saddles. HSE06's rVV10 has our DFT code's own fitted damping. RPBE has no dispersion. Each value under energies includes the change that r²SCAN+rVV10 gave on a Γ-centred 3×3 k-mesh. The periodic cell is neutral, with one guest, and the sheet free-standing, with no substrate, metal film or field. Energies are static, with no zero-point or thermal terms, and with collinear spin and no spin–orbit coupling.", "search": "The learned potential PET-MAD-S 1.6 proposed the structures: it dropped the atom on up to ten spots of each face (or of one, where they're alike) and put it at 16 random places in the sheet, all within 3.4 Å of the defect's middle, and relaxed 14 ways through, of which 3 had their minima relaxed in DFT. The minima and tops given here were then relaxed in r²SCAN+rVV10, with every atom free and the cell fixed, the tops by a climbing elastic band. The atom was also dropped into the widest channel in r²SCAN+rVV10 itself. The path is the lowest over all those hops, which may be joined through copies by symmetry. Hops that looked far lower than the highest weren't climbed. No path was tried on which the atom stays behind in place of one of the sheet's, so a lower route may exist.", "lab_check": "The barriers are unchecked, as we found no measured one for a metal's passage through a known opening. Against related measurements, mostly on supported sheets or bulk crystals, r²SCAN+rVV10 missed two of our marks. Taking a top under the free atom's energy plus 0.3 eV as passable, it gave 4 of 5 reported outcomes (3 of them inferred with DFT's help), but not the only one that was blocked, Au at bilayer silica. For K on graphene it gave a binding 46% (0.46 eV) stronger, and a height just over 7% lower, than those on graphite, against marks of 25% and 7%. It met our marks on 6 bond lengths in graphene's holes (1.2% off on average; 4 are EXAFS fits of N-doped carbon powders) and on adatoms' sites and magnetism (5 of 6 right, but not Co's site).", "known_errors": "The search can miss a lower path or minimum. A second one, with other random starts and twice the effort, moved 5 of 58 random cases' barriers by over 0.1 eV: one down by 0.4 eV (53%), and four up by 8 to 14%. Another learned potential led DFT to a barrier over 0.1 eV lower in 2 of 27 (by 4 to 5%), and to such a deeper minimum in 1 of 28 (by 7% of its binding). Cells about twice as large moved 10 barriers by 0.05 eV on average (1.5% of their mean, but 45% of the smallest), and their binding energies by up to 7%, though the cases that depend most on the k-mesh weren't among them. In 4 cases VASP, on the same structures, differed by up to 0.02 eV in the barrier (at most 8%) and up to 0.13 eV in the binding energy (29% of that one).", "definitions": "A minimum counts if the guest has pulled none of the sheet's atoms from its place and lies within 4.2 Å of the defect's axis, or else only where no other was found. A landing is the lowest such one that an atom dropped from that side relaxed into, which can lie within the sheet, or at which the proposed paths stopped at over 1.8 Å from the middle on that side, if the way from there has the same top. A barrier is the path's top over that landing, so it leaves out the energy to get away again afterwards. The binding energy is the free atom's and the empty sheet's, less that of the deepest minimum that counts, which needn't lie on the path. A height is over the sheet's middle plane, as that lies about the atom. The solid metal is hcp Y.", "empty_sheet": {"cell": "Pt16Se30", "unstrained_lattice_constant_A": 3.684, "faces_are_alike": true, "widest_straight_channel_radius_to_the_nuclei_A": 2.01, "cell_moment_muB": {"r²SCAN+rVV10": 0.0, "HSE06+rVV10": 0.0, "rev-vdW-DF2": 0.0, "RPBE": 0.0}, "highest_filled_and_lowest_empty_level_from_the_upper_vacuum_eV": {"r²SCAN+rVV10": [-5.62, -4.86], "HSE06+rVV10": [-5.77, -4.76]}, "about": "This is the lowest form that was found from starts near the plain cut. One whose atoms have hopped to other sites could be lower.", "largest_move_as_the_opening_relaxed_A": 0.13}, "free_atom_moment_muB": {"r²SCAN+rVV10": 1.0, "HSE06+rVV10": 1.0, "rev-vdW-DF2": 1.0, "RPBE": 1.0}, "outcome": "A trap lies on the path, out of which the atom has to climb about 1.1 eV in r²SCAN+rVV10, more than the barrier from above. In r²SCAN+rVV10 the opening holds the atom 2.8 eV more tightly than the perfect sheet does, so getting away costs more than passing.", "energies": {"barrier_from_above_eV": {"r²SCAN+rVV10": 0.49, "HSE06+rVV10": 0.47, "rev-vdW-DF2": 0.58, "RPBE": 0.68}, "binding_energy_eV": {"r²SCAN+rVV10": 7.34, "HSE06+rVV10": 7.49, "rev-vdW-DF2": 6.86, "RPBE": 6.05}, "top_over_the_free_atom_eV": {"r²SCAN+rVV10": -6.85, "HSE06+rVV10": -7.02, "rev-vdW-DF2": -6.29, "RPBE": -5.38}, "deepest_minimum_over_the_solid_metal_eV": {"r²SCAN+rVV10": -3.01}, "top_over_the_solid_metal_eV": {"r²SCAN+rVV10": -2.52}, "deepest_minimum_over_an_adatom_on_the_perfect_sheet_eV": {"r²SCAN+rVV10": -2.77, "HSE06+rVV10": -2.74, "rev-vdW-DF2": -2.59, "RPBE": -2.52}, "top_over_an_adatom_on_the_perfect_sheet_eV": {"r²SCAN+rVV10": -2.27, "HSE06+rVV10": -2.26, "rev-vdW-DF2": -2.01, "RPBE": -1.84}}, "agreement": {"barrier_from_above": "The 4 functionals span 0.21 eV (43% of r²SCAN+rVV10's value), and agree on the sign.", "binding_energy": "The 4 functionals span 1.44 eV (20% of r²SCAN+rVV10's value), and agree on the sign.", "top_over_the_free_atom": "The 4 functionals span 1.64 eV (24% of r²SCAN+rVV10's value), and agree on the sign."}, "landing_from_above": {"height_A": 1.49, "nearest_neighbours_A": {"Pt": [2.6, 2.76, 3.25, 3.4], "Se": [2.82, 2.88, 3.08, 3.29]}, "guest_hirshfeld_moment_muB": 0.07, "guest_bader_charge_e": 1.86, "sheet_bonds_opened": ["Pt–Se from 2.51 to 3.98 Å"], "largest_move_of_a_sheet_atom_A": 0.91, "cell_moment_muB": {"r²SCAN+rVV10": 1.0, "HSE06+rVV10": 1.0, "rev-vdW-DF2": 1.0, "RPBE": 1.0}, "highest_filled_and_lowest_empty_level_from_the_upper_vacuum_eV": {"r²SCAN+rVV10": [-4.96, -4.54], "HSE06+rVV10": [-5.22, -4.45]}}, "top_of_the_path": {"height_A": 0.23, "nearest_neighbours_A": {"Pt": [2.62, 3.15, 3.17], "Se": [2.67, 2.69, 2.7, 2.89]}, "guest_hirshfeld_moment_muB": 0.02, "guest_bader_charge_e": 1.81, "sheet_bonds_opened": ["Pt–Se from 2.51 to 4.21 Å", "Pt–Se from 2.51 to 4.89 Å", "Pt–Se from 2.47 to 4.00 Å"], "sheet_bonds_made": ["Pt–Pt from 3.42 to 2.46 Å", "Pt–Pt from 3.58 to 2.52 Å"], "largest_move_of_a_sheet_atom_A": 1.81, "cell_moment_muB": {"r²SCAN+rVV10": 1.0, "HSE06+rVV10": 1.0, "rev-vdW-DF2": 1.0, "RPBE": 1.0}, "highest_filled_and_lowest_empty_level_from_the_upper_vacuum_eV": {"r²SCAN+rVV10": [-5.47, -5.08], "HSE06+rVV10": [-5.72, -4.97]}, "energy_of_bending_the_sheet_alone_eV": 3.87}, "lower_minimum_with_an_atom_of_the_sheet_out_of_its_place": {"under_the_deepest_that_counts_eV": 0.62, "height_A": 0.16, "from_the_axis_A": 2.01, "nearest_neighbours_A": {"Pt": [2.7], "Se": [2.72, 2.79, 2.81, 2.82]}, "sheet_bonds_opened": ["Pt–Se from 2.51 to 5.48 Å", "Pt–Se from 2.51 to 3.96 Å", "Pt–Se from 2.47 to 3.90 Å", "Pt–Se from 2.47 to 3.74 Å"], "sheet_bonds_made": ["Pt–Pt from 3.42 to 2.53 Å", "Pt–Pt from 3.58 to 2.56 Å"]}, "path": {"about": "From above to below, in r²SCAN+rVV10, without the finer mesh. Energies count from the landing from above, and the images' include the smearing's entropy.", "steps": [{"minimum_eV": 0.0, "height_A": 1.49, "nearest_neighbours_A": {"Pt": [2.6, 2.76, 3.25, 3.4], "Se": [2.82, 2.88, 3.08, 3.29]}}, {"hop": "a copy of another by symmetry", "top_eV": 0.03, "images_height_A": [1.49, 1.47, 1.42, 1.08, 0.57, 0.16], "images_eV": [0.0, 0.03, -0.07, -0.15, -0.5, -0.62], "images_cell_moment_muB": [1.0, 1.0, 1.0, 1.0, 1.0, 1.0]}, {"minimum_eV": -0.62, "height_A": 0.16, "nearest_neighbours_A": {"Pt": [2.7], "Se": [2.72, 2.79, 2.81, 2.82]}}, {"hop": "climbed", "top_eV": 0.52, "images_height_A": [0.16, 0.52, 0.56, 0.54, 0.23, 0.02, -0.16], "images_eV": [-0.62, -0.4, 0.03, 0.15, 0.52, -0.36, -0.62], "images_cell_moment_muB": [1.0, 1.0, 1.0, 1.0, 1.0, 1.0, 1.0]}, {"minimum_eV": -0.62, "height_A": -0.16, "nearest_neighbours_A": {"Pt": [2.7], "Se": [2.72, 2.79, 2.81, 2.82]}}, {"hop": "climbed", "top_eV": 0.03, "images_height_A": [-0.16, -0.57, -1.08, -1.42, -1.47, -1.49], "images_eV": [-0.62, -0.5, -0.15, -0.07, 0.03, 0.0], "images_cell_moment_muB": [1.0, 1.0, 1.0, 1.0, 1.0, 1.0]}, {"minimum_eV": 0.0, "height_A": -1.49, "nearest_neighbours_A": {"Pt": [2.6, 2.76, 3.25, 3.4], "Se": [2.82, 2.88, 3.08, 3.29]}}], "crosses_this_far_from_the_axis_A": 2.3, "higher_paths_tops_eV": [0.88]}, "structures": {"about": "Cartesian positions in Å, from r²SCAN+rVV10, of the guest and of 24 of the sheet's atoms about its way.", "cell": [[14.737, 0.0, 0.0], [-7.368, 12.763, 0.0], [0.0, 0.0, 17.0]], "empty": ["Pt -0.85 1.48 0.00", "Pt -2.74 4.75 0.00", "Se -0.89 3.64 1.27", "Se -2.71 2.59 -1.27", "Pt 0.85 -1.48 0.00", "Se 2.71 -2.59 1.27", "Se 0.89 -3.64 -1.27", "Pt 2.72 1.57 -0.09", "Se 4.52 0.53 1.29", "Se 2.66 -0.51 -1.37", "Pt 0.90 4.73 -0.05", "Se 2.72 3.66 1.29", "Se 0.89 2.56 -1.37", "Se -0.93 5.83 -1.37", "Se -6.44 0.52 1.33", "Se 4.64 2.68 -1.32", "Se -4.64 -2.68 1.32", "Pt -4.55 1.58 0.05", "Se -2.66 0.51 1.37", "Se -4.52 -0.53 -1.29", "Se -4.58 3.72 1.37", "Pt -2.72 -1.57 0.09", "Se -0.89 -2.56 1.37", "Se -2.72 -3.66 -1.29"], "landing_from_above": ["Y 0.45 1.62 1.37", "Pt -1.05 0.80 -0.58", "Pt -2.74 4.77 0.11", "Se -0.91 4.06 1.70", "Se -2.69 2.61 -1.24", "Pt 0.80 -1.33 0.05", "Se 2.69 -2.59 1.25", "Se 0.89 -3.71 -1.34", "Pt 2.81 1.57 -0.06", "Se 4.59 0.54 1.27", "Se 2.68 -0.49 -1.33", "Pt 0.89 4.72 0.06", "Se 2.76 3.65 1.38", "Se 0.86 2.45 -1.36", "Se -0.92 5.79 -1.26", "Se -6.44 0.51 1.34", "Se 4.84 2.80 -1.44", "Se -4.64 -2.71 1.28", "Pt -4.59 1.61 0.04", "Se -2.65 0.54 1.26", "Se -4.57 -0.51 -1.32", "Se -4.61 3.72 1.39", "Pt -2.77 -1.58 0.07", "Se -0.90 -2.53 1.35", "Se -2.73 -3.65 -1.31"], "top_of_the_path": ["Y -1.54 2.03 0.38", "Pt 0.65 0.61 0.49", "Pt -2.84 4.88 0.03", "Se -0.99 4.28 1.74", "Se -3.15 2.89 -1.57", "Pt 0.99 -1.75 -0.11", "Se 2.78 -2.65 1.27", "Se 0.88 -3.86 -1.49", "Pt 2.85 1.63 -0.21", "Se 4.54 0.55 1.23", "Se 2.78 -0.58 -1.46", "Pt 0.88 4.81 0.08", "Se 2.76 3.66 1.28", "Se 0.79 2.63 -1.21", "Se -0.95 5.87 -1.28", "Se -6.48 0.53 1.35", "Se 4.71 2.73 -1.42", "Se -4.70 -2.73 1.34", "Pt -4.67 1.61 0.04", "Se -3.16 0.30 1.67", "Se -4.58 -0.51 -1.28", "Se -4.67 3.77 1.36", "Pt -2.79 -1.61 0.09", "Se -0.86 -2.62 1.25", "Se -2.74 -3.63 -1.35"]}, "run_times": ["relaxation with r²SCAN+rVV10 in our DFT code (3 atoms): 9 s on 8 vCPUs (AMD EPYC).", "starting structures, relaxed by the learned potential PET-MAD-S 1.6 (46 atoms): 24 s on 4 vCPUs (AMD EPYC).", "r²SCAN+rVV10 relaxations in our DFT code, with searches for lower electronic states, 26 runs (46 to 47 atoms): 107 to 1,070 s each on 16 vCPUs (AMD EPYC, Intel Xeon, Intel Xeon 6975P-C).", "a search for resting places and paths, by the learned potential PET-MAD-S 1.6 (47 atoms): 1,579 s on 8 vCPUs (AMD EPYC).", "r²SCAN+rVV10 climbing elastic band in our DFT code, with a search for lower electronic states at its top, 9 runs (47 atoms): 847 to 2,666 s each on 16 vCPUs (AMD EPYC, Intel Xeon).", "single points in our DFT code, with searches for lower electronic states, by r²SCAN+rVV10, rev-vdW-DF2, RPBE, 5 runs (1 to 47 atoms): 62 to 4,791 s each on 16 vCPUs (AMD EPYC, Intel Xeon).", "HSE06+rVV10 single point in our DFT code, started from r²SCAN+rVV10's, with searches for lower electronic states, 3 runs (47 atoms): 35 to 65 s each on one H100.", "single points in our DFT code, with searches for lower electronic states, by r²SCAN+rVV10 (46 atoms): 331 s on 16 vCPUs (Intel Xeon).", "HSE06+rVV10 single point in our DFT code, started from r²SCAN+rVV10's, with searches for lower electronic states, 2 runs (1 to 46 atoms): 20 to 36 s each on one H200.", "r²SCAN+rVV10 relaxation of the solid metal in our DFT code (2 atoms): 32 s on 8 vCPUs (AMD EPYC)."]}